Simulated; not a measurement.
{"title": "Pb (adatom) + Si (top layer) → Pb (top layer) + Si (adatom), on Si₀.₅Ge₀.₅(001)-2×1, strained to the lattice of Si (−2.0%), with its path", "sort": "an adatom's exchange into the top layer", "process": "epitaxy on Si₀.₅Ge₀.₅ from the vapour, or its doping, pretreatment or contamination", "equation": "Pb (adatom) + Si (top layer) → Pb (top layer) + Si (adatom)", "surface": "Si₀.₅Ge₀.₅(001)-2×1, strained to the lattice of Si (−2.0%): rows of dimers, eight to a cell. It is clean. Before the step it holds one adatom, in the lowest place that was found outside the top layer. The displaced atom ends wherever the lowest path that was found leaves it, which needn't be its own lowest place.", "series": [{"series": "an adatom's exchange into the top layer, as the dopant changes (crystal: Si₀.₅Ge₀.₅; face: (001)-2×1; cover: none; strain: that of growth on Si)", "what_changes": "the dopant", "here": "Pb"}, {"series": "an adatom's exchange into the top layer, as the crystal changes (dopant: Pb; face: (001)-2×1; cover: none; strain: that of growth on Si)", "what_changes": "the crystal", "here": "Si₀.₅Ge₀.₅"}], "method": {"slab": "The slab has 7 atomic layers, and was built, before its strain, at the weighted mean of the r²SCAN+rVV10 lattice constants of Si and Ge. Its atoms are in one fixed random arrangement, apart from the site's, and other arrangements would give other values. Its lowest two layers are held, as is the underside's ending of H. The top's reconstruction and cover were chosen, and weren't tested against others. For this record DFT relaxed all but the 64 held atoms of the slab's 145 (PbGe₅₅Si₅₇H₃₂), in a periodic cell of 15.37 by 15.37 Å at 90° (2.36 nm²) that is 25 Å high.", "dft": "Plane-wave PAW DFT in our DFT code, with a cutoff of 510 eV (around which the plane waves fade out), the single k-point (0.25, 0.25), Gaussian smearing of 0.02 eV and a dipole correction. Structures were converged on r²SCAN+rVV10's own forces, to 0.03 eV/Å unless a doubt says otherwise, by our optimiser, in which a learned potential only chooses the next point. Each energy is then a single point with a search for lower electronic states, magnetic ones included. The values in HSE06-D3(BJ), rev-vdW-DF2 and RPBE are such single points on r²SCAN+rVV10's structures, and not those methods' own minima or saddles. RPBE has no dispersion term, so can put a state that dispersion binds, as it does a large adsorbed molecule, far too high.", "search": "Paths were searched with the potential PET-MAD (PET-MAD-S 1.6, learned from r²SCAN without spin), with D3(BJ) added. It relaxed 32 chains of images to 8 given ends, and found 24 paths, repeats included. DFT's path ran on past the finished exchange, to an end that was little or no lower, and that tail is left out. 5 of the lowest paths were then tried in DFT. The record gives one that runs downhill from the gas if there is one, and otherwise the lowest, preferring those without side reactions. Each saddle has a negative curvature in DFT, and was followed down on both sides. A lower path, or another reaction altogether, may exist.", "zero_point_terms": "They are harmonic, from the vibrations of 6 atoms at and around the reacting bonds, with all the others held. Each is for r²SCAN+rVV10's own states, and needn't suit a method whose value is between others. ", "warnings": "The optimiser's points go through the program's interface for dynamics, which can warn of a trajectory's energy whenever the search jumps to an unrelated structure. A real change of electronic state at a given structure shows against its single point, and is then listed as a doubt."}, "known_errors": ["This sort of step hasn't been checked against measurements. Where 17 of our saddles' energies from the gas were set against experiments, mostly for small molecules on silicon and metals, r²SCAN+rVV10 was off by 0.38 eV on average (70% of their mean size), and too low in 16. On the same structures the error was 0.30 eV (55%) in rev-vdW-DF2, 0.28 eV (51%) in RPBE.", "In 94 random steps of this kind, a second search with two to four times the tries found a path more than 0.1 eV lower, or one with no barrier, in 6, where barriers averaged 1.0 eV. Six slower ones hadn't ended, and neither search can find a mechanism that wasn't among its routes.", "On our structures, mostly of non-metals, VASP's single points repeated 133 of r²SCAN+rVV10's barriers to 0.008 eV on average (1% of their mean size), and 159 reaction energies to 0.012 eV (1%). A finer k-mesh moved such values by under 0.01 eV on average (under 1%), and by 0.17 eV at most.", "Energies are electronic ones, extrapolated to no smearing, with no zero-point, thermal or entropy terms and no spin–orbit coupling. They hold for this slab and coverage, and the slab's size wasn't varied for this case."], "doubts": ["Some of these results are doubtful; see the notes after them."], "reacting_bonds": {"site_and_mechanism": "the Pb adatom takes a top Si atom's place, and pushes it out onto the surface"}, "outcome": "4 saddles were found on the path.", "values": [{"quantity": "barrier", "definition": "The energy of saddle 3 less that of the surface before the step. It's the path's largest rise from a minimum to a later saddle.", "eV": {"r²SCAN+rVV10": 1.36, "HSE06-D3(BJ)": 1.22, "rev-vdW-DF2": 1.15, "RPBE": 1.27}, "agreement": "The slab's 3 methods with dispersion span 0.21 eV, or 15% of r²SCAN+rVV10's value.", "zero_point_term_to_add_eV": {"r²SCAN+rVV10": -0.02}}, {"quantity": "reverse barrier", "definition": "The energy of saddle 1 less that of intermediate 1. It's the largest such rise on the way back from the path's end.", "eV": {"r²SCAN+rVV10": 0.61, "HSE06-D3(BJ)": 0.59, "rev-vdW-DF2": 0.53, "RPBE": 0.47}, "agreement": "The slab's 3 methods with dispersion span 0.08 eV, or 13% of r²SCAN+rVV10's value.", "zero_point_term_to_add_eV": {"r²SCAN+rVV10": 0.0}}, {"quantity": "reaction energy", "definition": "The energy of the path's end less that of the surface before the step. It's negative where the step releases energy. The product is the minimum in which this path ends, and may not be the lowest.", "eV": {"r²SCAN+rVV10": 1.05, "HSE06-D3(BJ)": 0.93, "rev-vdW-DF2": 0.84, "RPBE": 0.98}, "agreement": "The slab's 3 methods with dispersion agree on the sign, and span 0.21 eV, or 20% of r²SCAN+rVV10's value. RPBE, without dispersion, has the same sign as r²SCAN+rVV10.", "zero_point_term_to_add_eV": {"r²SCAN+rVV10": -0.01}}, {"quantity": "reaction energy to the lowest product found", "definition": "The same equation's energy, to the lowest product of a separate search over sites and conformers, which a learned potential proposed and DFT relaxed. No path to that product was calculated. This case's series take this value. In it Si3 is bonded to Si8, Ge4 and Ge20; Pb145 is bonded to Si31, Ge4 and Ge19.", "eV": {"r²SCAN+rVV10": 0.6, "HSE06-D3(BJ)": 0.81, "rev-vdW-DF2": 0.48, "RPBE": 0.5}, "agreement": "The slab's 3 methods with dispersion agree on the sign, and span 0.33 eV, or 55% of r²SCAN+rVV10's value. RPBE, without dispersion, has the same sign as r²SCAN+rVV10."}], "rate_constants": {"about": "log₁₀ of rates in s⁻¹ over one saddle at one site, by harmonic transition-state theory. Each takes its method's energies, and r²SCAN+rVV10's quantum vibrations of the atoms that the zero-point terms cover, with those under 50 cm⁻¹ raised to that. The spread is that of the methods with dispersion. It isn't the whole error, since tunnelling, other paths, anharmonic motion and the other atoms' entropy are left out. None is given where a barrier is too low for the theory, or from a molecule that the method binds by under 3kT. They haven't been checked against measurements, and aren't rates of growth or etching.", "tables": [{"of": "From the surface before the step over saddle 3.", "rates": [{"celsius": 400, "log10_per_second": {"r²SCAN+rVV10": 2.7, "HSE06-D3(BJ)": 3.7, "rev-vdW-DF2": 4.3, "RPBE": 3.3}, "spread_in_decades": 1.6}, {"celsius": 600, "log10_per_second": {"r²SCAN+rVV10": 5.0, "HSE06-D3(BJ)": 5.8, "rev-vdW-DF2": 6.2, "RPBE": 5.5}, "spread_in_decades": 1.2}, {"celsius": 800, "log10_per_second": {"r²SCAN+rVV10": 6.5, "HSE06-D3(BJ)": 7.1, "rev-vdW-DF2": 7.5, "RPBE": 6.9}, "spread_in_decades": 1.0}, {"celsius": 1000, "log10_per_second": {"r²SCAN+rVV10": 7.5, "HSE06-D3(BJ)": 8.0, "rev-vdW-DF2": 8.3, "RPBE": 7.8}, "spread_in_decades": 0.8}]}, {"of": "Backwards from intermediate 1 over saddle 1.", "rates": [{"celsius": 400, "log10_per_second": {"r²SCAN+rVV10": 7.7, "HSE06-D3(BJ)": 7.9, "rev-vdW-DF2": 8.3, "RPBE": 8.7}, "spread_in_decades": 0.6}, {"celsius": 600, "log10_per_second": {"r²SCAN+rVV10": 8.7, "HSE06-D3(BJ)": 8.9, "rev-vdW-DF2": 9.2, "RPBE": 9.6}, "spread_in_decades": 0.5}, {"celsius": 800, "log10_per_second": {"r²SCAN+rVV10": 9.4, "HSE06-D3(BJ)": 9.5, "rev-vdW-DF2": 9.8, "RPBE": 10.1}, "spread_in_decades": 0.4}, {"celsius": 1000, "log10_per_second": {"r²SCAN+rVV10": 9.9, "HSE06-D3(BJ)": 10.0, "rev-vdW-DF2": 10.2, "RPBE": 10.4}, "spread_in_decades": 0.3}]}]}, "notes": ["Some of this surface's bare mixed dimers have Si up, as a row's tilts were started alternating. ", "HSE06-D3(BJ)'s values are less sure, since the program warned of the surface before the step, saddle 1, intermediate 1, saddle 2, saddle 3, saddle 4 and the path's end (dispersion reference change)."], "states": {"about": "All of these are r²SCAN+rVV10's, unless a key names another method. An atom's number is its place in the cell, and a bonded neighbour is any atom within about 1.3 times the sum of the covalent radii, which at a saddle can be a mere contact. Energies count from the surface before the step, with any arriving gas far away. An imaginary wavenumber is from DFT's curvature along a direction that the optimiser's model gave, so its size is a lower limit. Bader's charges are left out where their basins were doubtful, and on a slab with covalent bonds between like atoms, where their signs can mislead. Löwdin's are on another scale, and are too positive by the electrons that their orbitals miss, as their mean shows. Atoms' moments are Hirshfeld's. A slab's gap and edges are those of the whole thin slab at its k-points, surface states and underside included, so they aren't the material's own. Those points omit Γ, so they can overstate even the slab's gap, and serve only to compare states. The dipole is the whole cell's, and is positive where its positive end is on top.", "in_order": [{"state": "the surface before the step", "is": "a minimum", "energy_eV": 0.0, "bonded_neighbours_Å": {"Si15": "Si27 2.36, Si31 2.37, Ge16 2.52, Pb145 2.73", "Pb145": "Si15 2.73, Si3 2.83, Si31 2.98"}, "loewdin_charges_e": {"Si15": -0.04, "Pb145": 0.33, "mean of all atoms": 0.03}, "gap_eV": {"r²SCAN+rVV10": 0.69, "HSE06-D3(BJ)": 1.05}, "band_edges_from_the_vacuum_eV": {"r²SCAN+rVV10": {"highest_filled": -5.01, "lowest_empty": -4.32}, "HSE06-D3(BJ)": {"highest_filled": -5.12, "lowest_empty": -4.07}}, "dipole_e_Å": 0.02}, {"state": "the path's start", "is": "a minimum", "energy_eV": 0.0}, {"state": "saddle 1", "is": "a saddle", "energy_eV": 0.62, "imaginary_wavenumber_per_cm": 31, "bonded_neighbours_Å": {"Si15": "Si31 2.34, Si27 2.34, Ge16 2.61, Pb145 2.74", "Pb145": "Si15 2.74, Ge14 3.16"}, "loewdin_charges_e": {"Si15": -0.09, "Pb145": 0.47, "mean of all atoms": 0.03}, "gap_eV": {"r²SCAN+rVV10": 0.6, "HSE06-D3(BJ)": 0.94}, "dipole_e_Å": 0.16, "other_bonds_since_the_reactants": "Ge14–Pb145 formed, and Si3–Pb145 and Si31–Pb145 parted"}, {"state": "intermediate 1", "is": "a minimum", "energy_eV": 0.01, "bonded_neighbours_Å": {"Si15": "Si31 2.36, Si27 2.38, Ge16 2.51, Pb145 2.72", "Pb145": "Si15 2.72, Si11 2.83, Si27 2.97"}, "loewdin_charges_e": {"Si15": -0.04, "Pb145": 0.33, "mean of all atoms": 0.03}, "gap_eV": {"r²SCAN+rVV10": 0.73, "HSE06-D3(BJ)": 1.09}, "dipole_e_Å": 0.02, "other_bonds_since_the_reactants": "Si11–Pb145 and Si27–Pb145 formed, and Si3–Pb145 and Si31–Pb145 parted"}, {"state": "saddle 2", "is": "a saddle", "energy_eV": 0.26, "imaginary_wavenumber_per_cm": 110, "bonded_neighbours_Å": {"Si15": "Si31 2.35, Si27 2.39, Ge16 2.52, Pb145 2.72", "Pb145": "Si15 2.72, Si11 2.82, Si27 2.96"}, "loewdin_charges_e": {"Si15": -0.03, "Pb145": 0.33, "mean of all atoms": 0.03}, "moments_muB": {"cell": 0.0, "Si3": 0.37, "Ge4": -0.34}, "gap_eV": {"r²SCAN+rVV10": 0.52, "HSE06-D3(BJ)": 0.82}, "dipole_e_Å": 0.04, "other_bonds_since_the_reactants": "Si11–Pb145 and Si27–Pb145 formed, and Si3–Pb145 and Si31–Pb145 parted"}, {"state": "intermediate 2", "is": "a minimum", "energy_eV": 0.12, "other_bonds_since_the_reactants": "Si11–Pb145 and Si27–Pb145 formed, and Si3–Pb145 and Si31–Pb145 parted"}, {"state": "saddle 3", "is": "a saddle", "energy_eV": 1.36, "imaginary_wavenumber_per_cm": 52, "bonded_neighbours_Å": {"Si15": "Ge16 2.29, Pb145 2.61", "Pb145": "Si15 2.61, Si27 2.80, Si31 2.81"}, "loewdin_charges_e": {"Si15": 0.27, "Pb145": 0.16, "mean of all atoms": 0.03}, "gap_eV": {"r²SCAN+rVV10": 0.73, "HSE06-D3(BJ)": 1.09}, "dipole_e_Å": -0.09, "other_bonds_since_the_reactants": "Si27–Pb145 formed, and Si3–Pb145, Si15–Si27 and Si15–Si31 parted"}, {"state": "intermediate 3", "is": "a minimum", "energy_eV": 1.13, "other_bonds_since_the_reactants": "Si15–Ge28, Si15–Ge32 and Si27–Pb145 formed, and Si3–Pb145, Si15–Si27 and Si15–Si31 parted"}, {"state": "saddle 4", "is": "a saddle", "energy_eV": 1.19, "imaginary_wavenumber_per_cm": 123, "bonded_neighbours_Å": {"Si15": "Ge16 2.26, Ge28 2.57, Ge32 2.59, Pb145 2.76", "Pb145": "Si27 2.73, Si31 2.74, Si15 2.76"}, "loewdin_charges_e": {"Si15": 0.16, "Pb145": 0.09, "mean of all atoms": 0.03}, "moments_muB": {"cell": 0.0, "Si12": -0.29, "Si11": 0.28}, "gap_eV": {"r²SCAN+rVV10": 0.55, "HSE06-D3(BJ)": 0.86}, "dipole_e_Å": -0.09, "other_bonds_since_the_reactants": "Si15–Ge28, Si15–Ge32 and Si27–Pb145 formed, and Si3–Pb145, Si15–Si27 and Si15–Si31 parted"}, {"state": "the path's end", "is": "a minimum", "energy_eV": 1.05, "bonded_neighbours_Å": {"Si15": "Ge16 2.25, Ge28 2.58, Ge32 2.58, Pb145 2.76", "Pb145": "Si31 2.74, Si27 2.75, Si15 2.76"}, "loewdin_charges_e": {"Si15": 0.14, "Pb145": 0.1, "mean of all atoms": 0.04}, "gap_eV": {"r²SCAN+rVV10": 0.66, "HSE06-D3(BJ)": 1.01}, "dipole_e_Å": -0.11, "other_bonds_since_the_reactants": "Si15–Ge28, Si15–Ge32 and Si27–Pb145 formed, and Si3–Pb145, Si15–Si27 and Si15–Si31 parted"}]}, "structures": {"about": "Positions in Å of the reacting groups and the atoms that hold them, with the vacuum along +z. The slab is periodic in its plane, so two bonded atoms may be printed a cell apart. The minima and saddles are r²SCAN+rVV10's.", "the path's start": "Si3 8.32 15.23 15.38; Si11 8.34 7.84 15.59; Ge14 3.25 11.50 15.64; Si15 8.48 11.63 15.30; Ge16 10.96 11.58 15.73; Si27 7.86 9.67 14.14; Ge28 11.44 9.76 14.06; Si31 7.90 13.43 13.86; Ge32 11.48 13.25 13.94; Pb145 6.70 13.24 16.58", "saddle 1": "Si3 8.21 15.24 15.55; Si11 8.28 7.85 15.56; Ge14 3.40 11.49 15.45; Si15 8.22 11.54 15.28; Ge16 10.78 11.52 15.80; Si27 7.85 9.61 14.01; Ge28 11.39 9.76 14.07; Si31 7.86 13.47 14.01; Ge32 11.40 13.24 14.04; Pb145 6.13 11.50 17.04", "saddle 2": "Si3 8.63 15.26 15.06; Si11 8.38 7.86 15.39; Ge14 3.24 11.47 15.64; Si15 8.53 11.41 15.34; Ge16 11.02 11.46 15.74; Si27 7.90 9.64 13.87; Ge28 11.47 9.75 13.97; Si31 7.85 13.29 14.11; Ge32 11.43 13.27 14.04; Pb145 6.72 9.81 16.58", "saddle 3": "Si3 8.84 15.32 14.82; Si11 8.32 7.81 15.55; Ge14 3.21 11.48 15.65; Si15 9.80 11.56 15.64; Ge16 12.09 11.59 15.61; Si27 7.84 9.61 14.08; Ge28 11.47 9.70 13.99; Si31 7.86 13.37 14.03; Ge32 11.48 13.50 14.00; Pb145 7.22 11.51 16.03", "saddle 4": "Si3 8.82 15.33 14.79; Si11 8.44 7.82 15.25; Ge14 3.21 11.49 15.66; Si15 10.56 11.60 15.52; Ge16 12.82 11.58 15.52; Si27 7.80 9.74 14.10; Ge28 11.47 9.71 14.03; Si31 7.83 13.40 14.01; Ge32 11.46 13.51 14.03; Pb145 7.86 11.62 16.08", "the path's end": "Si3 8.82 15.31 14.80; Si11 8.81 7.78 14.82; Ge14 3.22 11.49 15.66; Si15 10.61 11.55 15.51; Ge16 12.86 11.54 15.46; Si27 7.82 9.72 14.05; Ge28 11.46 9.59 14.06; Si31 7.83 13.37 14.03; Ge32 11.47 13.49 14.03; Pb145 7.92 11.56 16.09"}, "notes_on_the_results": {"doubts": ["In at least one state a bare dimer is flat, with opposed spins, where the clean face's are buckled. ", "The program warned of the lowest product in HSE06-D3(BJ) (dispersion reference change, gap may close)."]}, "run_times": ["relaxations with the learned potential PET-MAD and D3(BJ), 5 runs (145 atoms): 67 to 498 s each on 8 vCPUs (AMD EPYC, Intel Xeon).", "r²SCAN+rVV10 relaxation in our DFT code, with the learned potential PET-MAD choosing the steps, 11 runs (145 atoms): 74 to 609 s each on 16 vCPUs (AMD EPYC, Intel Xeon).", "r²SCAN+rVV10 single point in our DFT code, with a search for lower electronic states, 35 runs (145 atoms): 228 to 1,389 s each on 16 vCPUs (AMD EPYC, AMD EPYC 9755, Intel Xeon, Intel Xeon 6975P-C).", "search for the step's paths with the learned potential PET-MAD and D3(BJ) (145 atoms): 9,059 s on 16 vCPUs (AMD EPYC).", "r²SCAN+rVV10 search for saddles and their ends in our DFT code, with the learned potential PET-MAD choosing the steps, 2 runs (145 atoms): 23,981 to 36,770 s each on 16 vCPUs (Intel Xeon).", "rev-vdW-DF2 single point in our DFT code, with a search for lower electronic states, 3 runs (145 atoms): 102 to 396 s each on 16 vCPUs (AMD EPYC, Intel Xeon 6975P-C, Intel Xeon Platinum 8124M).", "RPBE single point in our DFT code, with a search for lower electronic states, 3 runs (145 atoms): 116 to 186 s each on 16 vCPUs (AMD EPYC, Intel Xeon).", "HSE06-D3(BJ) single point in our DFT code, with a search for lower electronic states, 3 runs (145 atoms): 30 to 42 s each on one H100.", "rev-vdW-DF2 single points on 5 structures in our DFT code, with a search for lower electronic states (145 atoms): 648 s on 16 vCPUs (AMD EPYC).", "RPBE single points on 5 structures in our DFT code, with a search for lower electronic states (145 atoms): 2,155 s on 16 vCPUs (Intel Xeon Platinum 8488C).", "HSE06-D3(BJ) single points on 5 structures in our DFT code, with a search for lower electronic states (145 atoms): 181 s on one H100.", "r²SCAN+rVV10 force constants by finite differences in our DFT code, 7 runs (145 atoms): 556 to 4,682 s each on 16 vCPUs (AMD EPYC, Intel Xeon, Intel Xeon 6975P-C)."]}